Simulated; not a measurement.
{"film": "amorphous In–Ga–Zn oxide (In:Ga:Zn = 1:1:4)", "defect": "one added H", "method": "Plane-wave PAW DFT in VASP 6.6.1, with the potentials In_d, Ga_d_GW, Zn, O and H, at 450 eV, in a periodic amorphous cell of about 72 metal atoms, made self-consistent at the one k-point (¼, ¼, ¼). Each run begins with a rough one in PBEsol, which in a charged cell gives a BRMIX warning, as it starts from neutral atoms. Every run is a single point at a structure that r²SCAN relaxed in our DFT code, in a cell that a learned potential had quenched. A defect's structure is a minimum from a search about one site. It needn't be the lowest there, nor its charge the stable one. The cell has one defect for about 100 O, and a uniform background cancels any charge. Its O are matched to the perfect film's by the least movement, which also names any vacant site, and a distance from the defect is from the nearest of that site and its H. r²SCAN and LAK are meta-GGAs, and HSE06 is a screened hybrid. A quadrupole coupling, as NMR sees it, is C_Q = eQV_zz/h, where V_zz is the largest principal value in size of the electric field gradient at the nucleus, with the atoms at rest and no spin. η is that tensor's asymmetry, from 0 to 1, and near 1 the sign of C_Q means little. Q is 2.85783 for ²H, −25.58 for ¹⁷O, 772 for ¹¹⁵In, 107 for ⁷¹Ga and 122 for ⁶⁷Zn, in mb (Pyykkö, Mol. Phys. 116, 1328, 2018), the last good to 8%. The cores are frozen, so their polarisation is left out. The atoms described are any H, any hydroxyl's O, the nearest metal to any H on metal and, where electrons are trapped, the nearby metal or pair of metals whose spheres gain most s electrons in r²SCAN. Beside an H, those must also match the metals that hold the electrons in our DFT code. If that leaves no O or no metal, the most changed one is added, which is that within 4 Å whose 1s level the defect moves most, up or down. In, Ga and Zn count as bonded to O within 2.65, 2.35 and 2.5 Å, and to H within 2.45, 2.2 and 2.25, and H to O within 1.3.", "film's_making": "The film is modelled by 6 cubic, periodic and stoichiometric cells of 156 atoms, with no surface and no hydrogen of their own. A learned potential cooled each from a melt, at 10 K/ps from 1,900 to 700 K, at no pressure. 2 more of this film's cells were dropped for beginning to crystallise. r²SCAN relaxed the cells to zero pressure, though a cube keeps a shear stress of about 1 GPa, and aged them: it put a vacancy (neutral, and +2) or a proton at each O, or a hydride beside each metal atom, relaxed, undid that and relaxed again, and kept any form that was over 0.04 eV lower with no O–O or metal–metal bond. A wider search can still find lower ones. A sputtered or ALD film isn't made so, and its structure may differ.", "known_errors": "Against PySCF's r²SCAN with all electrons in 11 small molecules, the gradients at In, Ga and Zn were on average 10 to 12% too small with the usual potentials, and 2 to 4% with semicore ones, which free the next s and p shells. With either they were about 4% too small at O, and 3% too large at H. In four cells of amorphous InGaZnO₄, semicore potentials raised In's by 10%, Ga's by 9% and Zn's by 4%. No value here is corrected for that. In five defects' cells with the usual potentials, a cutoff of 600 eV or four k-points moved an element's in r²SCAN by under 1% on average. No larger cell was tried, and no second code has repeated a film.", "lab_check": "Against seven measured couplings of Zn, Ga and O in crystalline oxides and hydroxides, r²SCAN's median miss was 20%, which misses our bar of 15%, LAK's 20% and HSE06's 18%. r²SCAN's were 20 to 26% too small at three Ga, 43% at the one Zn, and up to 17% too large at three O. With semicore potentials, which we tried afterwards, its median miss was 18%. We found none at In or H, or in a film.", "series": "Quadrupole couplings: added H atoms in amorphous In–Ga–Zn oxide (In:Ga:Zn = 1:1:4)", "cell": {"name": "cell 4, site 130, from a search of the whole cell", "atoms_with_no_defect": "In12 Ga12 Zn48 O84", "side_Å": 12.52, "film's_density_g/cm³": 5.7}, "charge": "−1", "hydrogen_is": "a hydroxyl", "atoms_within_4_Å_of_the_defect_or_described_below,_by_their_numbers_in_this_cell,_xyz_in_Å": "H 156: 0.00 0.00 0.00; O 127: 0.59 -0.55 0.53; Zn 53: -0.77 -1.12 2.05; Zn 38: 2.27 0.55 0.97; O 128: 1.30 2.18 0.84; In 6: 1.64 0.28 -2.11; O 107: -1.57 0.70 2.10; Zn 29: 1.01 -2.54 -0.13; Zn 57: -0.33 2.12 1.80; O 130: -2.81 -1.14 0.02; O 113: 1.93 -1.69 -1.67; O 116: -0.70 -2.97 1.00; Zn 42: -3.09 0.54 0.93; O 103: 3.25 0.77 -0.75; In 3: -0.60 1.55 -3.13; O 144: 0.46 -0.90 3.52; O 72: 2.03 -2.78 1.61; Zn 37: -3.18 -1.10 -1.81", "about_this_form": ["Unlike most, this form came from a search of the whole cell, and its H lies within 3.5 Å of the site.", "Its H is bonded as at charge +1, and metals nearby trap the two further electrons. Except in Ga-rich films with no In, such forms nearly always lie over their site's form at +1 in HSE06, even with the Fermi level at the conduction edge.", "The film doesn't go back once this defect is undone, so its changes include a lasting rearrangement."], "nuclei": [{"nucleus": "²H of atom 156", "is": "a hydroxyl's H", "neighbours_(and_how_many_O_each_metal_has)": "nearest O at 0.965 and 2.67 Å; its O has Zn at 2.05 Å (4 O), Zn at 2.12 Å (5 O), Zn at 2.13 Å (5 O)", "C_Q_MHz": {"r²SCAN": 0.306, "LAK": 0.306, "HSE06": 0.308}, "η": {"r²SCAN": 0.02, "LAK": 0.03, "HSE06": 0.02}}, {"nucleus": "¹⁷O of atom 127", "is": "a hydroxyl's O", "neighbours_(and_how_many_O_each_metal_has)": "Zn at 2.05 Å (4 O), Zn at 2.12 Å (5 O), Zn at 2.13 Å (5 O); H at 0.965 Å", "from_the_defect_Å": 0.97, "in_the_perfect_film": "Zn at 1.96 Å (4 O), In at 2.07 Å (5 O), In at 2.08 Å (5 O)", "moved_from_there_Å": 2.84, "in_the_perfect_film_in_r²SCAN": {"C_Q_MHz": 5.93, "η": 0.64}, "C_Q_MHz": {"r²SCAN": -7.34, "LAK": -7.65, "HSE06": -7.38}, "η": {"r²SCAN": 0.34, "LAK": 0.31, "HSE06": 0.35}}, {"nucleus": "¹¹⁵In of atom 6", "is": "a metal with a share of the trapped electrons", "neighbours": "O at 2.04, 2.10 and 2.16 Å; nearest metal In at 2.77 Å", "from_the_defect_Å": 2.69, "in_the_perfect_film": "O at 2.08, 2.13, 2.13, 2.17 and 2.37 Å; nearest metal Zn at 3.03 Å", "moved_from_there_Å": 0.55, "s_electrons_gained_in_r²SCAN": 0.14, "in_the_perfect_film_in_r²SCAN": {"C_Q_MHz": -235, "η": 0.38}, "C_Q_MHz": {"r²SCAN": -290, "LAK": -295, "HSE06": -309}, "η": {"r²SCAN": 0.79, "LAK": 0.76, "HSE06": 0.78}}, {"nucleus": "¹¹⁵In of atom 3", "is": "a metal with a share of the trapped electrons", "neighbours": "O at 2.08, 2.09 and 2.12 Å; nearest metal In at 2.77 Å", "from_the_defect_Å": 3.54, "in_the_perfect_film": "O at 2.06, 2.07, 2.08, 2.08 and 2.53 Å; nearest metal Zn at 3.00 Å", "moved_from_there_Å": 0.71, "s_electrons_gained_in_r²SCAN": 0.11, "in_the_perfect_film_in_r²SCAN": {"C_Q_MHz": 209, "η": 0.57}, "C_Q_MHz": {"r²SCAN": -197, "LAK": -206, "HSE06": -212}, "η": {"r²SCAN": 0.68, "LAK": 0.64, "HSE06": 0.68}}], "other_atoms_within_4_Å": {"columns": "the atom (and its neighbours), its distance from the defect in Å, C_Q in MHz in the perfect film in r²SCAN, the same here in r²SCAN, LAK and HSE06, and η here in r²SCAN", "rows": ["Zn 53 (5 O, was 4 O) 2.46 24.3 5.4 5.5 5.8 0.41", "Zn 38 (4 O, was 5 O) 2.52 26.7 -15.1 -15.3 -15.9 0.86", "O 128 (Zn3, was InZn3) 2.67 -2.85 3.14 2.86 3.30 0.40", "O 107 (Zn4) 2.72 -2.14 -2.11 -2.06 -2.13 0.67", "Zn 29 (5 O, was 4 O) 2.73 22.8 17.8 18.3 18.1 0.80", "Zn 57 (4 O) 2.81 -19.9 -25.2 -25.5 -26.4 0.57", "O 130 (InZn2) 3.03 4.75 4.36 3.96 4.58 0.30", "O 113 (In2Zn, was In2Zn2) 3.05 -2.43 4.93 4.46 5.22 0.56", "O 116 (InGaZn2) 3.21 2.82 2.20 -2.13 2.35 0.95", "Zn 42 (4 O) 3.27 18.5 11.2 11.4 11.5 0.33", "O 103 (InZn3) 3.42 3.09 -1.56 -1.39 -1.71 0.68", "O 144 (GaZn2) 3.66 4.33 3.88 3.57 4.04 0.78", "O 72 (GaZn2, was GaZn3) 3.80 -2.50 -4.62 -4.39 -4.79 0.37", "Zn 37 (3 O, was 4 O) 3.82 29.8 49.8 50.9 50.8 0.15"]}, "run_times": ["r²SCAN ground state, with core levels and field gradients, in VASP, 2 runs (156 to 157 atoms): 495 to 666 s each on 16 vCPUs (AMD EPYC).", "LAK ground state, with core levels and field gradients, in VASP (157 atoms): 629 s on 16 vCPUs (AMD EPYC).", "HSE06 ground state, with core levels and field gradients, in VASP (157 atoms): 2,820 s on 16 vCPUs (AMD EPYC)."]}